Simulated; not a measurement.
{"formula": "RbLiPa2S5", "space_group": "I4/mcm", "property": "refractive index and optical absorption", "method": {"name": "r²SCAN by independent particles, moved to HSE06's gap, without excitons, local fields, phonons or spin–orbit coupling", "program": "dft", "known_error": "In our test on PbTe, whose gap spin–orbit coupling nearly closes, this method falsely made it a solar cell of 28% efficiency."}, "notes": ["Spin–orbit coupling, which is left out, splits a partly filled f shell, and may change the gap and this spectrum markedly.", "The onsets share the error of HSE06's gap. We have no test on such magnets, and in our tests on four magnetic dioxides of actinides HSE06 missed the measured gap by 0.3 eV on average.", "The remaining notes are on the crystal's structure and ground state.", "Few compounds of Pa have been made, so a missing competing phase is likelier than usual.", "A partly filled 5f shell has several states in r²SCAN, and a calculation can end in one that is up to 0.1 eV per atom above the lowest, with another gap and another ranking of the magnetic orders.", "r²SCAN puts the filled 5f levels of protactinium too high and the empty ones too low, so the real gap may be much wider than r²SCAN's.", "With spin–orbit coupling a gap in r²SCAN is usually too narrow, so it needn't be nearer the real one than the gap without.", "r²SCAN can choose the wrong magnetic order, or give one to a crystal that really has none."], "caution": "Some of these results are doubtful; see the notes after them.", "values": {"refractive_index_at_long_wavelengths": 3.3, "electronic_permittivity": 11.3, "refractive_index_at_589_nm": 2.04, "refractive_index_at_589_nm_by_polarisation": {"across c": 1.82, "along c": 2.5}, "birefringence_at_long_wavelengths": 1.327, "birefringence_at_589_nm": 0.68, "abbe_number": null, "onset_of_direct_absorption_at_1_per_μm_eV": 0.84, "onset_above_band_gap_eV": 0.0, "onset_of_direct_absorption_at_10_per_μm_eV": 0.88, "direct_absorption_at_589_nm_per_μm": 6.1, "efficiency_of_an_ideal_solar_cell_0.5_μm_thick_by_direct_absorption_percent": 26.5}, "structure": {"cell": {"a": 7.646, "c": 14.204}, "sites": [["Rb", "4a", 0, 0, 0.25], ["Li", "4b", 0, 0.5, 0.25], ["Pa", "8h", 0.1603, 0.6603, 0], ["S", "4c", 0, 0, 0], ["S", "16l", 0.145, 0.645, 0.3784]], "relaxed_in": "r²SCAN", "starting_structure": "a calculated one from the Alexandria database"}, "ground_state": {"method": "r²SCAN", "program": "dft", "energy_above_hull_meV_per_atom": 0, "magnetic_order": "ferromagnetic", "kind_of_order_is_decided_in_this_method": false}, "notes_on_the_results": {"notes": ["Spin–orbit coupling takes much of r²SCAN's gap, so this spectrum, which lacks it, may be far from the real one.", "Every transition is moved up by 0.60 eV, which makes the least direct gap 0.84 eV, as in HSE06. That is also its band gap, to within 0.02 eV.", "The transition across r²SCAN's least direct gap, at Γ, is weak: its Kane energy 2|p|²/m is 0.02 eV, as a mean over polarisations (0.03 across c and 0.00 along c). That is summed over the 2 transitions within about 0.03 eV of the lowest. The first transition at that point whose mean Kane energy is 1 eV or more lies 2.09 eV higher. But absorption is strong just above that gap, so the transition across the least direct gap doesn't describe the edge.", "The polarisations' onsets lie close together: their spread, from where one reaches 1 per μm to where all do, is 0.03 eV.", "Up to 8 eV, the mean ε₂, smoothed by 0.1 eV, has peaks of 16 at 1.0 eV, 7.1 at 1.4 eV, 5.4 at 4.1 eV and 9.1 at 8.0 eV.", "Light of 589 nm lies above the direct gap, so the index there is the real part of a complex one, which we haven't tested and which can change fast with the wavelength. The mean index rises by 0.6362 from 656 to 486 nm, for an Abbe number of 1.7, which doesn't count, since the crystal absorbs at or near those wavelengths.", "The mean indices, the absorption, its onsets and the efficiency are from n and k averaged over the three principal polarisations, whose permittivities are the eigenvalues of the complex tensor. The electronic permittivity is the mean of those eigenvalues in the static limit, and so needn't be the mean index squared. At 589 nm the three polarisations have indices of 1.82, 1.82 and 2.50, and coefficients 4πk/λ of 8.8, 8.8 and 0.70 per μm. Where the polarisations differ much, a real film or powder can be far from their mean, depending on its grains' size and orientation.", "Sunlight (AM1.5G) offers 52.7 mA/cm² above the band gap of 0.83 eV, of which a film 500 nm thick on a mirror, with no reflection at its front, absorbs 52.4. With only the radiative loss of a perfect absorber with that gap, a film's efficiency would be 26.5%. That is as uncertain as the absorption near the edge.", "The shift exceeds the gap that it corrects, so the strength of the absorption near the edge is uncertain. Where that absorption is strong, the index is uncertain too, even at long wavelengths. In a magnet one shift for all transitions is crude, and those within an ion's own shell, which colour many such crystals, are missing. With Pa, spin–orbit coupling could lower the edge by anything from almost nothing to about 1.2 eV, and no value from this spectrum is corrected for that. If p, d or f levels of Pa form a band edge, spin–orbit coupling mixes them, which can brighten a weak or forbidden transition, though not one that parity forbids. r²SCAN misplaces the f levels of Pa, so the transitions from or to them are unreliable.", "The remaining notes are on the crystal's structure and ground state.", "The ground state's moments on protactinium are the spins alone, without the orbital moments that spin–orbit coupling brings. The real moments on protactinium, and their order, may be quite different, or they may vanish.", "The magnetic order is undecided, since the lowest states are too close to rank with confidence."]}, "run_times": {"this_property": ["HSE06 single point with band energies, 3 runs (18 atoms, 16 k-points, spin-polarised): from 8.0 min (bands at 5 k-points) to 13 min (bands at 7 k-points) on 16 vCPUs (Intel Xeon), summing to 32 min.", "PBEsol+U single point, 2 runs (18 atoms, 9 k-points, spin-polarised): 36 to 38 s each on 4 vCPUs (Intel Xeon).", "PBEsol+U search for the lowest filling of the orbitals (18 atoms, 9 k-points, spin-polarised, light settings): 1.7 min on 4 vCPUs (Intel Xeon).", "r²SCAN single point with independent-particle optics, 2 runs (18 atoms, 128 k-points, spin-polarised): 61 s (1 k-point for the optics, 71 empty bands) and 10 min (125 empty bands, k·p interpolation between the k-points) on 16 vCPUs (Intel Xeon).", "Together these used 12 vCPU-hours."]}}